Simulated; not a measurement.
{"formula": "Pt3Bi5Te", "space_group": "P2/m", "property": "electric field gradients and quadrupole couplings", "method": {"name": "r²SCAN+rVV10", "program": "dft", "known_error": "These runs use's own PAW data, which differ from the ground state's."}, "notes": ["Spin–orbit coupling is left out, which can move the gradients at and beside Pt, Bi and Te. In our tests it moved some heavy elements' by next to nothing, and Bi's in Bi₂Se₃ by over half."], "caution": "Some of these results are doubtful; see the notes after them.", "values": {"sites": {"Pt1": {"Vzz_1e21_V_per_m2": null}, "Pt2": {"Vzz_1e21_V_per_m2": 3.54, "asymmetry": 0.96}, "Pt3": {"Vzz_1e21_V_per_m2": -3.63, "asymmetry": 0.67}, "Pt4": {"Vzz_1e21_V_per_m2": 1.59, "asymmetry": 0.6}, "Bi1": {"Vzz_1e21_V_per_m2": 13.9, "asymmetry": 0.41, "Vzz_axis": "at 71° to its shortest bond (to Pt)", "isotope": "209Bi", "quadrupole_coupling_size_MHz": 142, "highest_NQR_line_MHz": 23.3}, "Bi2": {"Vzz_1e21_V_per_m2": 9.23, "asymmetry": 0.79, "Vzz_axis": "towards a neighbouring Bi", "isotope": "209Bi", "quadrupole_coupling_size_MHz": 94.2, "highest_NQR_line_MHz": 14.9}, "Bi3": {"Vzz_1e21_V_per_m2": 6.55, "asymmetry": 0.83, "Vzz_axis": "towards a neighbouring Bi", "isotope": "209Bi", "quadrupole_coupling_size_MHz": 66.9, "highest_NQR_line_MHz": 10.5}, "Bi4": {"Vzz_1e21_V_per_m2": 10.1, "asymmetry": 0.47, "Vzz_axis": "at 81° to its shortest bond (to Pt)", "isotope": "209Bi", "quadrupole_coupling_size_MHz": 103, "highest_NQR_line_MHz": 16.8}, "Bi5": {"Vzz_1e21_V_per_m2": 53.9, "asymmetry": 0.03, "Vzz_axis": "towards a neighbouring Te", "isotope": "209Bi", "quadrupole_coupling_size_MHz": 550, "highest_NQR_line_MHz": 91.7}, "Te": {"Vzz_1e21_V_per_m2": 7.97, "asymmetry": 0.59}}}, "structure": {"cell": {"a": 6.72, "b": 4.202, "c": 16.76, "beta": 90.87}, "sites": [["Pt", "1a", 0, 0, 0], ["Pt", "1h", 0.5, 0.5, 0.5], ["Pt", "2m", 0.0023, 0, 0.6712], ["Pt", "2n", 0.491, 0.5, 0.8305], ["Bi", "2m", 0.3607, 0, 0.5913], ["Bi", "2m", 0.3639, 0, 0.9272], ["Bi", "2m", 0.3701, 0, 0.2619], ["Bi", "2n", 0.1319, 0.5, 0.4251], ["Bi", "2n", 0.1414, 0.5, 0.0942], ["Te", "2n", 0.1293, 0.5, 0.7615]], "relaxed_in": "r²SCAN+rVV10", "starting_structure": "a guess, made by putting other elements into another crystal's structure, and relaxing or resizing it with learned potentials"}, "ground_state": {"method": "r²SCAN+rVV10", "program": "dft", "energy_above_hull_meV_per_atom": 5, "magnetic_order": "none"}, "notes_on_the_results": {"notes": ["The gradients are for atoms at rest. Vzz is the tensor's principal value of largest size. A coupling is the size of eQVzz/h, for the isotope's tabulated quadrupole moment Q (Stone, IAEA, INDC(NDS)-0833, 2021, and for Bi arXiv:2503.19488). A site's number counts its element's sites in the structure's order.", "In 10²¹ V/m², Vzz comes out as +1.84 (asymmetry 0.01) at Pt1. That isn't given as a value, since it changes much with the k-points.", "At Bi1, a coarser mesh of k-points changes the gradient by 5%.", "At Bi3, a coarser mesh of k-points changes the gradient by 14%.", "At Bi4, a coarser mesh of k-points changes the gradient by 5%.", "By Löwdin's projections in the DFT code, Bi1's p orbital along the axis of Vzz holds 0.99 electrons, and the two across it 1.09 each on average; Bi4's p orbital along the axis of Vzz holds 1.00 electrons, and the two across it 1.07 each on average; Bi5's p orbital along the axis of Vzz holds 0.87 electrons, and the two across it 1.10 each on average. These counts move charge from anions to cations, so they compare only between sites with like neighbours, and to about 0.03 electron. In our tests such counts followed large changes of a gradient, but not always those of about 10%.", "The gradient at Pt2, Pt3 and Pt4 is what is left of large parts that cancel.", "At Pt2, Pt3, Pt4 and Te, a coarser mesh of k-points may change the gradient by up to a quarter, or by 0.04 × 10²¹ V/m² where it is small.", "We haven't compared a gradient at Pt2, Pt3 and Pt4 with measurement, so the known error doesn't cover it.", "Where the asymmetry is near 1, Vzz's sign and axis say little."]}, "run_times": {"this_property": ["r²SCAN+rVV10 single point with electric field gradients (18 atoms, 400 k-points): 1.7 min on 16 vCPUs (Intel Xeon).", "r²SCAN+rVV10 single point with electric field gradients on a coarser k-mesh as a check (18 atoms, 192 k-points): 3.8 min on 4 vCPUs (Intel Xeon).", "r²SCAN+rVV10 single point (18 atoms, 192 k-points): 30 s on 16 vCPUs (AMD EPYC).", "Together these used 51 vCPU-minutes."]}}